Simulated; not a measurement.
{"material": "amorphous SiO₂/largely crystalline HfO₂ with an oxide layer of 75% Ga and 25% Te", "family": "dipole layers between amorphous silica and largely crystalline hafnia", "design": {"dopant": "Te", "codopant": "Ga", "share": 75}, "added_cations_1e14_per_cm2": {"Ga": 5.44, "Te": 1.81}, "method": "Learned potentials made this structure. NEP89 quenched the two films, and PET-MAD relaxed them, and then, with every mass set to 25 u, melted the middle of the stack at 5000 K, held it at 3200 K for 4.5 ps, cooled it to 1400 K in 9 ps and then to 100 K, and relaxed it. r²SCAN at 500 eV (PAW, Γ point, dipole correction) then relaxed it for up to 12 steps, towards 0.12 eV/Å. Atoms tagged 0 stayed where the potentials put them, and those tagged 2 moved as one body. The undoped stacks' and crystalline oxides' values were calculated beforehand in the DFT code, with the same PAW files. A threshold shift is the vacuum step of a blank, which is the same stack with a layer of HfO₂, less this stack's.", "check_against_measurements": "This method missed its check: for six elements, differences between mean shifts were 0.32 V off, where 0.25 was allowed and predicting no change gives 0.44. That supports a large change's direction, and not its size. The other quantities are unchecked. No measured shift was compared for Ga. No measured shift was compared for Te.", "limits": "There is no silicon channel, gate metal or fixed charge, and the layer was put at the interface by hand. The potentials have no explicit long-range electrostatics. PET-MAD's energies favour large dipoles more than r²SCAN's do, so it probably exaggerates differences between layers. The slab's free faces can set its gap. The melt's height is fixed by an assumed volume for each oxide, which the added thickness mostly repeats.", "note": "This is one small glass. Its step scatters from glass to glass by 0.6 to 1.2 V, depending on the layer, so only the mean of many is a prediction. A state's shares are as the DFT code divides it among the atoms, and another division would give other shares.", "zero_of_the_shifts": "The blank only adds HfO₂ to HfO₂, which should shift nothing, yet its vacuum step lies 0.26 ± 0.05 V from that of the stack with no layer, for an unknown cause. So the zero of these shifts is unsure by about that much, and those from the blank were mostly more negative than the measured ones. This layer's mean shift is negative from the blank and positive from the stack with no layer, so the calculation doesn't show which way it moves a threshold.", "threshold_shift_of_all_cells_V": {"mean": -0.071, "standard_error": 0.067, "cells": 128, "mean_from_the_stack_with_no_layer": 0.193}, "r2SCAN": {"vacuum_step_hafnia_less_silica_eV": -1.685, "slab_gap_eV": 4.232, "highest_filled_state_shares": {"O": 0.95, "Si": 0.0, "Hf": 0.02, "Ga": 0.03, "Te": 0.0}, "lowest_empty_state_shares": {"O": 0.46, "Si": 0.03, "Hf": 0.1, "Ga": 0.01, "Te": 0.41}, "threshold_shift_V": 0.185, "largest_force_left_eV_per_angstrom": 0.098, "dopants": {"Ga": {"effective_coordination_number": 4.14, "oxygen_bond_angstrom": 1.858, "share_of_its_oxygens_on_Si": 0.37, "share_of_its_oxygens_on_Hf": 0.42}, "Te": {"effective_coordination_number": 3.31, "oxygen_bond_angstrom": 1.918, "share_of_its_oxygens_on_Si": 0.33, "share_of_its_oxygens_on_Hf": 0.17}}, "Si_O_Si_bridges": 43, "oxygens_on_one_Si": 10, "O_O_bonds": 0}, "structure_from_the_learned_potentials": {"cell_angstrom": [10.5, 10.5, 29.0], "elements": "O Si O O O O Si O O O Si O O O Si O O Si O Si O Si O O O Si O Si Si O Si Si O O O O Si O O O O O Si O O O O O Si Si Si Si O O O O O O O O Si O O Si Si Si O O Si O Si O O Hf O Hf Hf Hf Hf O Hf O Hf Hf O O Hf O Hf O Hf O Hf O O Hf O O O Hf O Hf O O O O O O O O O O Hf O O O O O O O O O O O Hf Hf Hf O Hf O O Hf O O O O Hf O Hf O Hf O O O O Ga O O Te O Ga Ga Ga O O Ga O O O Te Ga O O O O", "tags": "010100001001101001000101011101000010001111011110110101011011111010010011112211221221121212112222111112212221122121222111122212211112121112222121111111111111111111111", "positions_angstrom": [[2.121, 7.28, 5.229], [5.901, 8.81, 9.958], [10.264, 1.556, 7.964], [4.027, 6.301, 16.188], [2.691, 8.242, 7.719], [8.355, 8.876, 6.784], [4.831, 10.38, 6.113], [0.05, 10.174, 6.003], [7.16, 0.461, 13.092], [6.27, 8.581, 8.352], [0.687, 0.964, 6.74], [2.765, 8.173, 11.953], [1.507, 2.319, 9.766], [10.127, 7.461, 5.6], [1.64, 7.134, 11.462], [0.096, 8.623, 8.016], [5.405, 4.219, 6.379], [5.515, 5.759, 10.166], [1.073, 3.748, 7.569], [0.381, 2.865, 8.723], [3.674, 9.359, 5.534], [9.406, 2.667, 11.262], [3.021, 3.514, 5.706], [8.853, 9.163, 12.283], [0.8, 4.905, 5.245], [2.789, 7.421, 16.061], [6.951, 5.281, 13.523], [4.38, 9.76, 14.898], [0.868, 6.426, 5.813], [4.11, 4.971, 13.256], [1.425, 3.586, 5.994], [3.498, 0.993, 8.336], [4.831, 1.484, 5.639], [4.603, 10.494, 7.705], [7.032, 9.778, 10.585], [6.742, 6.724, 6.622], [9.913, 8.779, 6.554], [4.023, 2.496, 7.938], [3.691, 1.159, 9.904], [3.002, 3.048, 11.79], [2.522, 9.824, 18.221], [5.654, 8.791, 15.049], [6.857, 8.356, 6.866], [5.861, 7.292, 10.528], [1.916, 5.569, 11.893], [9.748, 3.35, 9.798], [6.679, 4.881, 10.843], [1.055, 6.288, 7.432], [3.295, 4.663, 11.933], [7.666, 5.123, 12.111], [1.317, 7.613, 8.322], [9.282, 7.663, 12.691], [0.813, 2.128, 5.591], [0.312, 7.551, 12.213], [2.126, 0.716, 7.483], [4.184, 7.191, 19.636], [4.085, 5.24, 10.674], [6.137, 9.443, 5.87], [8.736, 1.195, 11.135], [1.46, 7.246, 9.863], [3.473, 9.624, 11.854], [2.096, 4.2, 15.096], [3.186, 8.942, 15.695], [5.452, 5.758, 6.992], [7.926, 10.403, 11.787], [3.242, 7.932, 6.201], [4.287, 6.706, 6.386], [4.512, 9.428, 10.601], [4.372, 2.923, 6.394], [5.309, 5.519, 8.599], [2.553, 1.78, 10.872], [8.589, 3.771, 12.098], [4.311, 9.714, 20.089], [7.788, 5.683, 18.465], [2.543, 3.324, 21.75], [4.293, 4.738, 22.236], [4.355, 5.716, 18.281], [9.495, 3.021, 19.621], [4.293, 9.985, 22.249], [6.047, 5.85, 21.955], [6.034, 8.396, 19.655], [9.542, 3.32, 21.754], [0.793, 4.736, 22.236], [2.489, 8.384, 19.615], [0.805, 4.472, 20.047], [2.542, 0.598, 21.953], [9.515, 8.311, 19.653], [4.292, 8.612, 23.721], [0.864, 0.568, 18.593], [7.789, 3.363, 23.708], [4.188, 0.578, 18.433], [7.37, 0.636, 16.261], [9.544, 2.07, 23.338], [2.542, 8.572, 21.766], [4.289, 3.366, 23.706], [0.794, 9.984, 22.249], [7.796, 9.677, 19.968], [7.72, 7.156, 19.901], [0.791, 1.962, 20.008], [0.698, 5.717, 18.33], [8.152, 8.603, 16.616], [7.795, 4.736, 22.239], [0.792, 6.17, 23.766], [5.598, 1.979, 17.861], [4.293, 0.927, 23.766], [6.04, 3.326, 21.752], [6.04, 8.573, 21.766], [7.768, 4.372, 20.117], [6.034, 4.591, 18.26], [0.794, 0.926, 23.767], [0.796, 3.364, 23.706], [9.792, 9.714, 18.219], [2.543, 7.317, 23.345], [4.269, 4.464, 20.051], [7.798, 6.17, 23.769], [9.543, 0.593, 21.958], [6.045, 0.598, 21.955], [0.832, 9.709, 20.167], [9.498, 4.459, 18.251], [4.502, 0.675, 15.736], [2.19, 7.271, 17.598], [9.544, 5.848, 21.951], [9.541, 8.57, 21.764], [4.293, 6.171, 23.765], [5.995, 3.062, 19.62], [7.792, 9.984, 22.251], [6.043, 2.074, 23.336], [7.217, 2.696, 14.946], [2.535, 3.192, 19.629], [7.706, 1.878, 19.494], [4.264, 1.907, 19.958], [2.544, 2.074, 23.335], [5.931, 9.751, 18.069], [2.542, 5.85, 21.95], [1.936, 6.909, 14.796], [7.731, 5.651, 16.327], [8.088, 0.342, 18.101], [7.793, 0.925, 23.771], [9.544, 7.316, 23.345], [0.793, 8.611, 23.721], [6.045, 7.319, 23.347], [6.044, 7.133, 17.93], [7.788, 8.61, 23.722], [9.476, 6.952, 18.098], [0.05, 5.858, 16.223], [5.809, 2.005, 16.019], [2.499, 1.809, 18.085], [9.299, 7.331, 14.266], [0.626, 2.036, 14.042], [8.496, 6.503, 11.861], [8.974, 7.072, 16.046], [8.012, 1.059, 14.573], [6.916, 4.506, 15.122], [5.199, 3.87, 15.749], [2.551, 4.688, 18.147], [6.38, 8.504, 16.631], [0.828, 7.173, 19.782], [2.358, 0.377, 11.731], [9.712, 1.667, 17.997], [0.695, 5.376, 14.502], [3.831, 4.799, 15.007], [4.116, 9.953, 13.312], [10.154, 3.464, 14.748], [9.817, 0.754, 14.408], [0.289, 2.413, 12.168]]}, "structure_after_r2SCAN": {"cell_angstrom": [10.5, 10.5, 29.0], "elements": "O Si O O O O Si O O O Si O O O Si O O Si O Si O Si O O O Si O Si Si O Si Si O O O O Si O O O O O Si O O O O O Si Si Si Si O O O O O O O O Si O O Si Si Si O O Si O Si O O Hf O Hf Hf Hf Hf O Hf O Hf Hf O O Hf O Hf O Hf O Hf O O Hf O O O Hf O Hf O O O O O O O O O O Hf O O O O O O O O O O O Hf Hf Hf O Hf O O Hf O O O O Hf O Hf O Hf O O O O Ga O O Te O Ga Ga Ga O O Ga O O O Te Ga O O O O", "tags": "010100001001101001000101011101000010001111011110110101011011111010010011112211221221121212112222111112212221122121222111122212211112121112222121111111111111111111111", "positions_angstrom": [[2.121, 7.28, 5.229], [5.833, 8.752, 9.937], [10.264, 1.556, 7.964], [3.764, 6.065, 16.093], [2.691, 8.242, 7.719], [8.355, 8.876, 6.784], [4.831, 10.38, 6.113], [0.05, 10.174, 6.003], [7.07, 0.344, 13.025], [6.27, 8.581, 8.352], [0.687, 0.964, 6.74], [2.681, 8.081, 11.957], [1.515, 2.312, 9.749], [10.127, 7.461, 5.6], [1.558, 7.047, 11.452], [0.096, 8.623, 8.016], [5.405, 4.219, 6.379], [5.466, 5.712, 10.166], [1.073, 3.748, 7.569], [0.381, 2.865, 8.723], [3.674, 9.359, 5.534], [9.363, 2.576, 11.235], [3.021, 3.514, 5.706], [8.776, 9.057, 12.19], [0.8, 4.905, 5.245], [2.528, 7.182, 15.945], [6.878, 5.164, 13.473], [4.169, 9.537, 14.822], [0.868, 6.426, 5.813], [4.045, 4.949, 13.202], [1.425, 3.586, 5.994], [3.498, 0.993, 8.336], [4.831, 1.484, 5.639], [4.603, 10.494, 7.705], [6.931, 9.753, 10.548], [6.742, 6.724, 6.622], [9.913, 8.779, 6.554], [4.023, 2.496, 7.938], [3.705, 1.144, 9.906], [2.961, 2.975, 11.802], [2.26, 9.545, 18.088], [5.427, 8.546, 14.923], [6.857, 8.356, 6.866], [5.823, 7.242, 10.535], [1.833, 5.473, 11.838], [9.74, 3.309, 9.806], [6.61, 4.786, 10.81], [1.055, 6.288, 7.432], [3.23, 4.598, 11.885], [7.604, 5.011, 12.067], [1.317, 7.613, 8.322], [9.186, 7.566, 12.642], [0.813, 2.128, 5.591], [0.23, 7.443, 12.21], [2.126, 0.716, 7.483], [3.897, 6.889, 19.515], [4.022, 5.184, 10.631], [6.137, 9.443, 5.87], [8.691, 1.108, 11.094], [1.418, 7.22, 9.857], [3.37, 9.532, 11.793], [1.9, 3.984, 14.855], [2.957, 8.693, 15.564], [5.452, 5.758, 6.992], [7.864, 10.323, 11.731], [3.242, 7.932, 6.201], [4.287, 6.706, 6.386], [4.408, 9.332, 10.545], [4.372, 2.923, 6.394], [5.309, 5.519, 8.599], [2.53, 1.726, 10.851], [8.527, 3.662, 12.073], [4.041, 9.41, 19.944], [7.528, 5.393, 18.332], [2.261, 2.99, 21.61], [4.012, 4.404, 22.096], [4.092, 5.429, 18.166], [9.218, 2.711, 19.473], [4.011, 9.651, 22.109], [5.766, 5.516, 21.816], [5.752, 8.113, 19.522], [9.26, 2.986, 21.614], [0.511, 4.402, 22.096], [2.213, 8.092, 19.472], [0.529, 4.16, 19.903], [2.261, 0.264, 21.813], [9.251, 8.009, 19.518], [4.01, 8.278, 23.581], [0.597, 0.28, 18.464], [7.507, 3.029, 23.569], [3.921, 0.302, 18.265], [7.129, 0.413, 16.14], [9.262, 1.736, 23.198], [2.261, 8.238, 21.626], [4.008, 3.032, 23.567], [0.512, 9.65, 22.109], [7.518, 9.368, 19.835], [7.45, 6.854, 19.758], [0.524, 1.656, 19.882], [0.433, 5.418, 18.197], [7.866, 8.372, 16.59], [7.513, 4.402, 22.099], [0.511, 5.836, 23.627], [5.325, 1.734, 17.733], [4.012, 0.593, 23.626], [5.758, 2.992, 21.612], [5.759, 8.239, 21.626], [7.5, 4.057, 19.979], [5.774, 4.316, 18.136], [0.512, 0.592, 23.628], [0.514, 3.03, 23.567], [9.549, 9.418, 18.106], [2.262, 6.983, 23.205], [3.994, 4.159, 19.912], [7.517, 5.836, 23.63], [9.261, 0.259, 21.818], [5.764, 0.264, 21.816], [0.566, 9.4, 20.033], [9.228, 4.168, 18.117], [4.273, 0.413, 15.726], [1.903, 7.024, 17.466], [9.263, 5.514, 21.812], [9.26, 8.236, 21.625], [4.011, 5.837, 23.625], [5.729, 2.766, 19.48], [7.51, 9.65, 22.111], [5.762, 1.74, 23.197], [7.044, 2.51, 14.89], [2.263, 2.89, 19.482], [7.433, 1.567, 19.345], [3.983, 1.605, 19.811], [2.262, 1.74, 23.195], [5.661, 9.478, 17.937], [2.26, 5.516, 21.811], [1.677, 6.673, 14.679], [7.485, 5.456, 16.217], [7.831, 0.018, 17.959], [7.512, 0.591, 23.631], [9.263, 6.982, 23.205], [0.512, 8.277, 23.581], [5.763, 6.985, 23.207], [5.748, 6.856, 17.81], [7.507, 8.276, 23.583], [9.224, 6.671, 17.96], [-0.19, 5.585, 16.092], [5.603, 1.774, 15.907], [2.218, 1.538, 17.93], [9.139, 7.254, 14.222], [0.512, 1.844, 14.025], [8.44, 6.381, 11.812], [8.746, 6.876, 15.963], [7.888, 0.907, 14.526], [6.699, 4.297, 15.007], [4.976, 3.628, 15.611], [2.281, 4.41, 18.006], [6.101, 8.206, 16.515], [0.559, 6.862, 19.654], [2.265, 0.289, 11.629], [9.447, 1.372, 17.861], [0.451, 5.15, 14.371], [3.63, 4.597, 14.888], [3.972, 9.885, 13.26], [9.99, 3.24, 14.703], [9.689, 0.574, 14.366], [0.226, 2.293, 12.165]]}, "run_times": ["melt and quench of 2 cells with the learned potential PET-MAD, 64 runs (165 atoms): 2,039 to 6,008 s each on 4 vCPUs (AMD EPYC, Intel Xeon).", "r²SCAN relaxation, 128 runs (165 atoms): 120 to 684 s each on 16 vCPUs (AMD EPYC, Intel Xeon).", "HSE06 single point, 4 runs (165 atoms): 611 to 783 s each on 16 vCPUs (AMD EPYC)."]}